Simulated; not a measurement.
{"formula": "IrPtGe2", "space_group": "Pmn2_1", "property": "plasma frequency and Fermi velocity", "method": {"name": "r²SCAN", "program": "The DFT code and BoltzTraP2 26.3.1", "known_error": "In our tests on 28 metals, its plasma frequencies missed the measured ones by 13% in the median and were mostly too high, most of all in the magnets Fe and FeSn, at 1.7 and 2.6 times the measured."}, "notes": ["BoltzTraP2 interpolated the bands from 270 irreducible k-points. The sums over the Fermi surface are at 300 K, without spin–orbit coupling. The plasma frequency is Drude's, unscreened. All electrons are taken to have one mean free path λ, which isn't calculated. Correlations that make electrons heavier are left out."], "values": {"plasma_frequency_eV": 3.85, "rms_fermi_velocity_1e5_m_per_s": 8.05, "resistivity_times_mean_free_path_1e-16_ohm_m2": 27.2, "lowest_plasma_frequency_eV": 2.67, "highest_plasma_frequency_eV": 5.24, "resistivity_times_mean_free_path_along_best_axis_1e-16_ohm_m2": 14.8, "resistivity_times_mean_free_path_along_worst_axis_1e-16_ohm_m2": 57.5}, "structure": {"cell": {"a": 3.678, "b": 5.551, "c": 6.234}, "sites": [["Ir", "2a", 0, 0.2473, 0], ["Pt", "2a", 0, 0.7493, 0.0967], ["Ge", "2a", 0, 0.4415, 0.3797], ["Ge", "2a", 0, 0.9355, 0.7126]], "relaxed_in": "r²SCAN", "starting_structure": "a calculated one from the Open Quantum Materials Database"}, "ground_state": {"method": "r²SCAN", "program": "dft", "energy_above_hull_meV_per_atom": 7, "magnetic_order": "none"}, "notes_on_the_results": {"notes": ["The plasma frequency is 5.24 eV along a, 3.14 along c and 2.67 along b, with a root mean square of 3.85. On their own k-mesh, these sums have 0.14 states per eV and atom at the Fermi level.", "The resistivity times λ is 14.8 × 10⁻¹⁶ Ω m² along a, 39.5 along c and 57.5 along b, with a harmonic mean of 27.2.", "The remaining notes are on the crystal's structure and ground state.", "The crystal lies 7 meV per atom above another structure of this formula, one from OQMD in space group Pmc2_1."]}, "run_times": {"this_property": ["r²SCAN single point with band energies (8 atoms, 360 k-points, bands at 105 k-points): 24 s on 4 vCPUs (AMD EPYC).", "r²SCAN single point with band energies, 2 runs (8 atoms, 360 k-points): 17 s (bands at 320 k-points) and 20 s (bands at 270 k-points) on 16 vCPUs (AMD EPYC).", "BoltzTraP2, band interpolation and Boltzmann transport, 2 runs (8 atoms, 4 bands): 5 s (105 irreducible k-points) and 6 s (270 irreducible k-points) on 4 vCPUs (Intel Xeon).", "Together these used 12 vCPU-minutes."]}}